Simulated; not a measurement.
{"formula": "AgMg(SO4)2", "space_group": "C2/m", "property": "a calculation that gave no result", "of": {"calculation": "magnetocrystalline anisotropy", "settings": {"functional": "r2SCAN", "self-consistent": false}}, "method": {"name": "magnetocrystalline anisotropy, for the crystal as relaxed in r²SCAN", "program": "dft"}, "notes": ["The remaining notes are on the crystal's structure and ground state.", "r²SCAN can choose the wrong magnetic order, or give one to a crystal that really has none."], "caution": "The crystal's structure or ground state is in some doubt; see the notes after the results.", "structure": {"cell": {"a": 8.131, "b": 5.292, "c": 6.859, "beta": 93.72}, "sites": [["Ag", "2a", 0, 0, 0], ["Mg", "2c", 0, 0, 0.5], ["S", "4i", 0.3451, 0, 0.2661], ["O", "4i", 0.2334, 0, 0.4231], ["O", "4i", 0.2567, 0, 0.0695], ["O", "8j", 0.0484, 0.2713, 0.72]], "relaxed_in": "r²SCAN", "starting_structure": "a calculated one, made by putting other elements into a structure from the Materials Project or the Crystallography Open Database and relaxing it with the learned potential PET-OMat"}, "ground_state": {"method": "r²SCAN", "program": "dft", "energy_above_hull_meV_per_atom": 11, "magnetic_order": "antiferromagnetic"}, "notes_on_the_results": {"notes": ["The anisotropy is not settled, since second variation couldn't be solved, and self-consistent runs alone aren't made for an order of so low a symmetry. The finest k-mesh has 64 points, with a smearing of 0.05 eV.", "The remaining notes are on the crystal's structure and ground state.", "The crystal lies 11 meV per atom above another structure of this formula, one built by analogy with a form of CuMgS₂O₈, in space group P2_1/c.", "Without a U, the gap in r²SCAN of a compound with moments on an open d shell can be several times too narrow."]}, "run_times": {"this_calculation": ["r²SCAN single point with force-theorem magnetic anisotropy, stopped by an error (24 atoms, 64 k-points, spin-polarised): 52 s on 16 vCPUs (AMD EPYC).", "r²SCAN single point (24 atoms, 64 k-points, spin-polarised): 20 s on 16 vCPUs (AMD EPYC).", "pymatgen, Ewald sums of magnetic dipoles: 1 s on 4 vCPUs (AMD EPYC).", "Together these used 19 vCPU-minutes."]}}